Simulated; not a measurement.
{"series": "S on Se's site in different crystals", "what_changes": "the host, in order of its band gap", "about": "These values are gathered from the members' own records, and the series may have further members that aren't given here. A pair of members is compared in the methods that have both. The methods disagree on it if two put it in opposite orders, each by more than any stated margin, and it's otherwise too close to tell if one is within that margin. Signs are counted likewise. A percentage is null where the mean size is within the margin. Agreement between methods doesn't show that they're right.", "quantities": [{"quantity": "the donor level, at which it stops being positive, in eV below the conduction-band bottom", "methods_and_checks": ["Each member is one guest atom in a supercell at one k-point, corrected for the cell's size, and usually by a larger cell in r²SCAN, which in narrow gaps has four. With VASP its structures were searched for in PBEsol and relaxed in r²SCAN, with rVV10 where that is named. The hybrids HSE06 and DD-RSH-CAM, in our DFT code, start mainly from those and from each other's, and r²SCAN's levels are set against HSE06's band edges, so the three aren't independent. Spin–orbit coupling is left out. Where an element has several sites, members may be on different ones. A value that isn't settled is left out, and the members' own records have further doubts. On 104 measured levels r²SCAN was 14% of the gap off on average, which passed our mark. It missed on 3d metals on a site and in Ge. On 105 measured levels HSE06 was 13% of the gap off on average, which passed our mark. It missed on 3d metals on a site, on interstitials and in Ge. On 98 measured levels DD-RSH-CAM was 16% of the gap off on average, which passed our mark. It missed on 3d metals on a site, on interstitials, in Ge, on single acceptors, on interstitial hydrogen and on 3d metals. The tests of the method as it's run here weren't blind: the calculation, and our rules for which values count, were refined after results on those cases had been seen, though nothing was fitted to them. In earlier blind tests against measurement, all three passed our mark on hydrogen and missed it on single donors, and r²SCAN passed it on 3d metals and missed it on single acceptors. A level in the gap is never negative, so the tally of signs says nothing here."], "members": [{"member": "PbSe (Fm-3m)", "note": "None was found in each method."}, {"member": "Bi2Se3 (R-3m)", "note": "None was found in each method."}, {"member": "As2Se3 (C2/m)", "note": "None is counted, though there may be one, in r²SCAN+rVV10. It isn't settled in HSE06 and DD-RSH-CAM."}, {"member": "InSe (R3m)", "note": "None was found in each method."}, {"member": "MoSe2 (P6_3/mmc)", "note": "None was found in each method."}, {"member": "GeSe (Pnma)", "note": "None was found in each method."}, {"member": "CdSe (P6_3mc)", "note": "None was found in each method."}, {"member": "Sb2Se3 (Pnma)", "note": "It is (+2/0) in each method.", "r²SCAN+rVV10": 1.39, "HSE06": 1.35, "DD-RSH-CAM": 1.32}, {"member": "WSe2 (P6_3/mmc)", "note": "None was found in each method."}, {"member": "As2Se3 (P2_1/c)", "note": "None was found in r²SCAN+rVV10 and HSE06. None is counted, though there may be one, in DD-RSH-CAM."}, {"member": "GeAsSe (Pnna)", "note": "None is counted, though there may be one, in r²SCAN+rVV10 and HSE06. It isn't settled in DD-RSH-CAM."}, {"member": "ZnSe (F-43m)", "note": "None was found in each method."}, {"member": "MgZn7Se8 (F-43m)", "note": "None was found in each method."}, {"member": "MgZn3Se4 (P-43m)", "note": "None was found in each method."}, {"member": "MgZnSe2 (P-4m2)", "note": "It is (+2/0) in DD-RSH-CAM. None was found in r²SCAN+rVV10 and HSE06.", "DD-RSH-CAM": 3.68}]}, {"quantity": "formation energy from the elements at 0 K, with the Fermi level in mid-gap, in eV", "methods_and_checks": ["The guest comes from its element at 0 K, and any atom that it replaces returns to its own, so no compound limits their chemical potentials. The Fermi level is in the middle of HSE06's gap, and each method has its own lowest charge there. The elements have r²SCAN's structures and magnetic orders in each method, but for weak moments and moves worth under 0.05 eV, and any change that r²SCAN found in a larger supercell is added in each. Unless it's noted otherwise, the r²SCAN and rev-vdW-DF2 values are VASP's, shifted by our DFT code's difference from it on single points in r²SCAN. The HSE06 value comes from the same code and supercells as its levels, with no dispersion forces. The rev-vdW-DF2 value comes from single points in VASP on r²SCAN's structures and spins, at each charge within 0.5 eV of the lowest in r²SCAN. HSE06's and rev-vdW-DF2's formation energies haven't been checked against measurements."], "members": [{"member": "PbSe (Fm-3m)", "r²SCAN+rVV10": 0.03, "HSE06": 0.05, "rev-vdW-DF2": -0.01}, {"member": "Bi2Se3 (R-3m)", "r²SCAN+rVV10": 0.01, "HSE06": 0.07, "rev-vdW-DF2": -0.03}, {"member": "As2Se3 (C2/m)", "r²SCAN+rVV10": -0.02, "rev-vdW-DF2": -0.06}, {"member": "InSe (R3m)", "r²SCAN+rVV10": -0.06, "HSE06": -0.03, "rev-vdW-DF2": -0.12}, {"member": "MoSe2 (P6_3/mmc)", "r²SCAN+rVV10": -0.34, "HSE06": -0.28, "rev-vdW-DF2": -0.37}, {"member": "GeSe (Pnma)", "r²SCAN+rVV10": -0.1, "HSE06": -0.05, "rev-vdW-DF2": -0.13}, {"member": "CdSe (P6_3mc)", "r²SCAN+rVV10": -0.09, "HSE06": -0.04, "rev-vdW-DF2": -0.17}, {"member": "Sb2Se3 (Pnma)", "r²SCAN+rVV10": -0.01, "HSE06": 0.02, "rev-vdW-DF2": -0.04}, {"member": "WSe2 (P6_3/mmc)", "r²SCAN+rVV10": -0.44, "HSE06": -0.39, "rev-vdW-DF2": -0.47}, {"member": "As2Se3 (P2_1/c)", "r²SCAN+rVV10": -0.09, "HSE06": -0.07, "rev-vdW-DF2": -0.1}, {"member": "GeAsSe (Pnna)", "r²SCAN+rVV10": -0.14, "HSE06": -0.12, "rev-vdW-DF2": -0.16}, {"member": "ZnSe (F-43m)", "r²SCAN": -0.2, "HSE06": -0.18, "rev-vdW-DF2": -0.3}, {"member": "MgZn7Se8 (F-43m)", "r²SCAN": -0.27, "HSE06": -0.25, "rev-vdW-DF2": -0.37}, {"member": "MgZn3Se4 (P-43m)", "r²SCAN": -0.23, "HSE06": -0.21, "rev-vdW-DF2": -0.35}, {"member": "MgZnSe2 (P-4m2)", "r²SCAN+rVV10": -0.28, "HSE06": -0.25, "rev-vdW-DF2": -0.39}], "agreement": {"margin": 0.1, "all methods": {"on_each_member's_sign": {"agree": 7, "disagree": 0, "too_close_to_tell": 8}, "on_each_pair's_order": {"agree": 54, "disagree": 0, "too_close_to_tell": 48}}, "HSE06 against rev-vdW-DF2": {"on_each_member's_sign": {"agree": 7, "disagree": 0, "too_close_to_tell": 7}, "on_each_pair's_order": {"agree": 52, "disagree": 0, "too_close_to_tell": 39}, "mean_difference": 0.0914, "mean_absolute_difference_as_percent_of_the_mean_size": 42.5, "mean_absolute_difference_in_changes_between_members_as_percent_of_their_mean_size": 23.3}, "r²SCAN+rVV10 against rev-vdW-DF2": {"on_each_member's_sign": {"agree": 4, "disagree": 0, "too_close_to_tell": 8}, "on_each_pair's_order": {"agree": 32, "disagree": 0, "too_close_to_tell": 34}, "mean_difference": 0.0433, "mean_absolute_difference_as_percent_of_the_mean_size": 25.4, "mean_absolute_difference_in_changes_between_members_as_percent_of_their_mean_size": 17.1}, "r²SCAN against rev-vdW-DF2": {"on_each_member's_sign": {"agree": 3, "disagree": 0}, "on_each_pair's_order": {"agree": 0, "disagree": 0, "too_close_to_tell": 3}, "mean_difference": 0.107, "mean_absolute_difference_as_percent_of_the_mean_size": 31.4, "mean_absolute_difference_in_changes_between_members_as_percent_of_their_mean_size": null}}}]}